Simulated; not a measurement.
{"formula": "Zn2Te3O8", "space_group": "C2/c", "property": "the electronic and static permittivities, Born charges and optical vibrations at Γ", "method": {"name": "the dielectric response, starting from the crystal as relaxed in revPBE+D3", "program": "our DFT code", "run_in": "revPBE+D3", "as_run": ["Our DFT code calculated the response to a field and the vibrations at Γ by perturbation theory in revPBE+D3, for the relaxed crystal. The k-mesh may be coarse for the vibrations. It wasn't refined further, since a small error in their forces would change the static permittivity by under 4%."], "by_quantity": ["birefringence: revPBE+D3, of the electrons alone, at long wavelengths; in size", "refractive index: revPBE+D3, of the electrons alone, at long wavelengths"], "in_general": "Perturbation theory gives the electronic permittivity and, except in most magnets, the Born charges. Where it can't take the ground state's functional, another stands in. Harmonic vibrations give the ions' part. Against measurements, r²SCAN's electronic permittivity was typically 5% off (HSE06's 2%), at worst 31% high or 66% low, and the top frequency 3%. Across 120 crystals, r²SCAN's static permittivity was typically 4% off below 20, and 21% above. Our DFT code gives the electrons' response and force constants. A repeat uses VASP. Our own scripts take slopes where runs give only forces or Berry phases, impose symmetry and sum rules, find the modes, and apply Gonze and Lee's formulas."}, "notes": ["Our DFT code calculated the response to a field and the vibrations at Γ by perturbation theory in revPBE+D3, for the relaxed crystal. The k-mesh may be coarse for the vibrations. It wasn't refined further, since a small error in their forces would change the static permittivity by under 4%."], "structure": {"cell": {"a": 12.604, "b": 5.221, "c": 11.804, "beta": 99.65}, "sites": [["Zn", "8f", 0.2289, 0.2119, 0.3441], ["Te", "4e", 0, 0.8483, 0.25], ["Te", "8f", 0.1342, 0.1996, 0.0514], ["O", "8f", 0.0817, 0.0764, 0.3568], ["O", "8f", 0.1118, 0.1203, 0.6363], ["O", "8f", 0.1921, 0.3823, 0.1882], ["O", "8f", 0.2326, 0.5187, 0.4622]], "relaxed_in": "revPBE+D3", "starting_structure": "a measured one from the Crystallography Open Database"}, "values": {"electronic_permittivity": 4.5, "static_permittivity": 18.9, "refractive_index": 2.122, "birefringence": 0.288, "lowest_optical_vibration_at_Γ_in_cm⁻¹": 50, "highest_vibration_at_Γ_without_the_longitudinal_shift_in_cm⁻¹": 715, "highest_vibration_at_Γ_with_the_longitudinal_shift_in_cm⁻¹": 724}, "notes_on_the_results": {"notes": ["Electronic permittivity ε∞, with the ions held: 4.02 along b, and from 4.24 to 5.26 in the plane of a and c, with a mean of 4.50. Well below the gap and above the vibrations, the mean gives a refractive index of 2.122, and the birefringence is 0.288.", "Born charges in e, as means over directions, with their range over an element's sites: Zn +2.50, Te +3.85 to +4.00, O −2.36 to −1.94.", "Static permittivity, with the ions free and the cell held: 11.3 along b, and from 15.7 to 29.5 in the plane of a and c, with a mean of 18.9. Of the 14.4 that the ions add to the mean, 3.48 comes from the vibration at 206 cm⁻¹ (kinetic energy 52% O, 25% Te and 23% Zn), 1.47 from that at 137 cm⁻¹ (63% Te, 20% Zn and 17% O) and 1.31 from that at 166 cm⁻¹ (54% O, 34% Te and 12% Zn). The lowest vibration that adds 0.1 or more is at 50 cm⁻¹ (54% Te and 37% O), and adds 0.32. The polar vibrations' mean frequency, weighted by what each adds and taken over inverse squares, is 148 cm⁻¹.", "Optical vibrations at Γ, without the longitudinal shift, run from 50 to 715 cm⁻¹, and number 75. The lowest one's kinetic energy is 54% Te and 37% O, and the highest one's 90% O. With the field that a long polar wave brings, the highest frequency in any direction is 724 cm⁻¹."]}, "run_times": {"this_calculation": ["Our DFT code, revPBE+D3 DFPT Γ-point phonons, permittivity and Born charges with their ground state (26 atoms, 24 k-points, 24-point k-mesh for the density and further k-points of its own for the field's response): 35 s on 16 vCPUs (AMD EPYC)."]}}